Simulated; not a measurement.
{"formula": "NaOsH2Cl8", "space_group": "C2/m", "property": "Mössbauer parameters", "of": {"nucleus": "189Os"}, "method": {"name": "r²SCAN+rVV10", "program": "dft", "known_error": "These runs use the DFT code's usual PAW data, as the ground state did."}, "notes": ["The parameters are for atoms at rest. Velocities are for the γ ray of 36.2 keV. The coupling is eQVzz, for the ground level's tabulated quadrupole moment Q of +860 mb (Stone, IAEA, INDC(NDS)-0833, 2021).", "The hyperfine field rests on the calculated magnetic order, leaves out its orbital and dipolar parts, which can be as large, and isn't given as a value. It has hardly been tested at this nucleus, and may be several times off.", "The isomer shift is against a source of ¹⁸⁹Ir, from the density at the nucleus by a straight line that is fitted to the measured shifts of 5 sites. So few sites, none of them in an alloy, make the known error itself unsure, and three of them are complex ions, which we calculated in salts of our own choice. We haven't compared this nucleus's calculated couplings with measured ones.", "Spin–orbit coupling is left out, which can move the gradients at and beside Os. In our tests it moved some heavy elements' by next to nothing, and Bi's in Bi₂Se₃ by over half.", "The gradients are those of the magnetic state, whose order, uneven filling of the orbitals or slight distortion can give a site a gradient or an asymmetry that the structure's symmetry forbids.", "The gradient at Os depends on how its open d shell is filled, which spin–orbit coupling, left out here, can change. In our tests on four salts of Fe with nearly degenerate d orbitals, the splittings were mostly 1.6 to 3 times too large.", "The remaining notes are on the crystal's structure and ground state.", "Without a U, the gap in r²SCAN+rVV10 of a compound with moments on an open d shell can be several times too narrow.", "With spin–orbit coupling a gap in r²SCAN+rVV10 is usually too narrow, so it needn't be nearer the real one than the gap without.", "The magnetic orders were compared without spin–orbit coupling, which is strong on Os, and can change which is lowest.", "r²SCAN+rVV10 can choose the wrong magnetic order, or give one to a crystal that really has none."], "structure": {"cell": {"a": 9.723, "b": 7.315, "c": 7.646, "beta": 92.44}, "sites": [["Na", "2a", 0, 0, 0], ["Os", "2c", 0, 0, 0.5], ["H", "4i", 0.2812, 0, 0.8087], ["Cl", "4i", 0.2366, 0, 0.5076], ["Cl", "4i", 0.2898, 0, 0.9791], ["Cl", "8j", -0.0033, 0.2258, 0.288]], "relaxed_in": "r²SCAN+rVV10", "starting_structure": "a calculated one from the Alexandria database"}, "values": {"sites": {"Os": {"isomer_shift_mm_per_s": 0.12, "quadrupole_coupling_mm_per_s": -5.2, "Vzz_1e21_V_per_m2": -7.31, "asymmetry": 0.5, "Vzz_axis": "along a (towards a neighbouring Cl)", "contact_hyperfine_field_T": null}}}, "ground_state": {"method": "r²SCAN+rVV10", "program": "dft", "energy_above_hull_meV_per_atom": 4, "magnetic_order": "antiferromagnetic"}, "notes_on_the_results": {"notes": ["At Os the calculation gives a contact hyperfine field of size 71.8 T.", "By Löwdin's projections in the DFT code, Os's d orbitals hold 6.14 electrons, and dxy + dx²−y² − (dxz + dyz)/2 − dz² is −0.05, with z along the axis of Vzz. These counts move charge from anions to cations, so they compare only between sites with like neighbours, and to about 0.03 electron. A positive imbalance makes Vzz more positive, but uneven p orbitals, which aren't counted, often outweigh it."]}, "run_times": {"this_property": ["r²SCAN+rVV10 single point with electric field gradients (24 atoms, 72 k-points, spin-polarised): 72 s on 4 vCPUs (Intel Xeon).", "r²SCAN+rVV10 single point (24 atoms, 72 k-points, spin-polarised): 39 s on 16 vCPUs (Intel Xeon).", "Together these used 15 vCPU-minutes."]}}